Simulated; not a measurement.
{"formula": "Mg2VPd9", "space_group": "P4/mmm", "property": "electric field gradients and quadrupole couplings", "method": {"name": "r²SCAN", "program": "our DFT code", "known_error": "In our tests on 74 crystals, none a known magnet or with a U, 83 quadrupole couplings lay typically 10% from the measured ones, but small ones can be far off, and in four salts with nearly degenerate d orbitals Fe's Mössbauer splittings were mostly 1.6 to 3 times too large."}, "notes": ["The gradients are for atoms at rest. Vzz is the tensor's principal value of largest size. A coupling is the size of eQVzz/h, for the isotope's tabulated quadrupole moment Q (Stone, IAEA, INDC(NDS)-0833, 2021). A site's number counts its element's sites in the structure's order.", "The gradients are those of the magnetic state, whose order, uneven filling of the orbitals or slight distortion can give a site a gradient or an asymmetry that the structure's symmetry forbids. Where it makes a site's atoms differ, the largest is given. An NQR line leaves out the hyperfine field of that order, which would split it.", "The remaining notes are on the crystal's structure and ground state.", "r²SCAN can give a metal moments that are too large, or that the real one lacks, and can choose the wrong order."], "caution": "Some of these results are doubtful; see the notes after them.", "values": {"sites": {"Mg": {"Vzz_1e21_V_per_m2": 0.15, "asymmetry": 0.0, "isotope": "25Mg", "quadrupole_coupling_size_MHz": 0.736, "highest_NQR_line_MHz": 0.221}, "V": {"Vzz_1e21_V_per_m2": 0.7, "asymmetry": 0.0, "Vzz_axis": "along c", "isotope": "51V", "quadrupole_coupling_size_MHz": 0.882, "highest_NQR_line_MHz": 0.189}, "Pd1": {"Vzz_1e21_V_per_m2": -6.37, "asymmetry": 0.0, "isotope": "105Pd", "quadrupole_coupling_size_MHz": 102, "highest_NQR_line_MHz": 30.5}, "Pd2": {"Vzz_1e21_V_per_m2": 3.33, "asymmetry": 0.53, "isotope": "105Pd", "quadrupole_coupling_size_MHz": 53.1, "highest_NQR_line_MHz": 15.2}, "Pd3": {"Vzz_1e21_V_per_m2": -3.88, "asymmetry": 0.0, "isotope": "105Pd", "quadrupole_coupling_size_MHz": 61.9, "highest_NQR_line_MHz": 18.6}, "Pd4": {"Vzz_1e21_V_per_m2": -5.24, "asymmetry": 0.06, "isotope": "105Pd", "quadrupole_coupling_size_MHz": 83.6, "highest_NQR_line_MHz": 25.1}}}, "structure": {"cell": {"a": 3.896, "c": 11.814}, "sites": [["Mg", "2g", 0, 0, 0.3334], ["V", "1a", 0, 0, 0], ["Pd", "1c", 0.5, 0.5, 0], ["Pd", "2e", 0, 0.5, 0.5], ["Pd", "2h", 0.5, 0.5, 0.3292], ["Pd", "4i", 0, 0.5, 0.1595]], "relaxed_in": "r²SCAN", "starting_structure": "a calculated one from the Alexandria database"}, "ground_state": {"method": "r²SCAN", "program": "our DFT code", "energy_above_hull_meV_per_atom": 8, "magnetic_order": "antiferromagnetic"}, "notes_on_the_results": {"notes": ["At V, a coarser mesh of k-points changes the gradient by 18%.", "By Löwdin's projections, V's d orbitals hold 3.69 electrons, and dxy + dx²−y² − (dxz + dyz)/2 − dz² is +0.06, with z along the axis of Vzz. These counts move charge from anions to cations, so they compare only between sites with like neighbours, and to about 0.03 electron. A positive imbalance makes Vzz more positive, but uneven p orbitals, which aren't counted, often outweigh it.", "The gradient at Pd1, Pd2, Pd3 and Pd4 is what is left of large parts that cancel. In our repeats of gradients over 0.3 × 10²¹ V/m² that passed our other checks, our DFT code's and VASP's sizes differed by over a quarter at 3 of 36 sites of Pd and 12 of 55 of Pt.", "At Mg, Pd1, Pd2, Pd3 and Pd4, a coarser mesh of k-points may change the gradient by up to a quarter, or by 0.04 × 10²¹ V/m² where it is small."]}, "run_times": {"this_property": ["Our DFT code, r²SCAN single point with electric field gradients, 2 runs (24 atoms, spin-polarised): 59 s (243 k-points) and 1.8 min (512 k-points) on 16 vCPUs (AMD EPYC).", "Our DFT code, r²SCAN single point (24 atoms, 243 k-points, spin-polarised): 73 s on 16 vCPUs (AMD EPYC).", "Together these used 64 vCPU-minutes."]}}